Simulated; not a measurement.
{"formula": "Y2WCrSi2C", "space_group": "Cm", "property": "orbital make-up of the electronic states", "method": {"name": "r²SCAN, with Löwdin's projections of the states", "program": "our DFT code", "known_error": "In our tests on 61 crystals, our DFT code and VASP agreed within 0.05 eV on a centre and 1 point on a share nine times in ten, but another choice of orbitals often changes a share by 10 to 60% of itself, and typically moves a centre by 0.1 eV, or by 0.3 for an early metal's d and 0.7 for a metal's p."}, "notes": ["Our DFT code projects the states on free atoms' orbitals, made orthogonal by Löwdin's method, and our own script averages over energy, so counts and shares are approximate.", "A shell's centre is the mean energy of the middle 80% of its filled states, over all its element's atoms, and its marks are the means around their 10% and 90% points. Its count includes its share of the bonds, so a formally empty shell has one too.", "Energies are from the Fermi level, and states are counted down to −17 eV. A shell may have gaps between its marks, so its centre is a mean and needn't be a level. Weight in a distant band can pull a mark far out, and the centre too.", "Densities of states are of both spins, and are converged to about 5%, except beside narrow peaks and in dips. Those at the Fermi level are averaged over about 0.1 eV, so beside a steep edge they take in its tail.", "The rest of the states lies in shells that aren't named, such as most elements' outer s, or in no orbital, as between the atoms. Most metals' empty p shells aren't projected on, so their neighbours' counts and shares take in part of that weight.", "The d shell of Y is wide enough to take in part of the neighbours' states, so its weight in the filled states and at the Fermi level can be too high.", "These states are calculated without spin–orbit coupling, which would split W 5d.", "The remaining notes are on the crystal's structure and ground state.", "r²SCAN puts the magnetic metals Cr, Fe and Co too low in energy beside many of their compounds, so one that has been made can seem unstable, most of all where that element is among its competing phases.", "r²SCAN can give a metal moments that are too large, or that the real one lacks, and can choose the wrong order."], "values": {"filled_shells": {"Y 4d": {"electrons_per_atom": 2.1, "centre_eV": null, "lower_mark_eV": null, "upper_mark_eV": -0.6}, "W 5d": {"electrons_per_atom": 5.0, "centre_eV": -2.82, "lower_mark_eV": -5.9, "upper_mark_eV": -0.8}, "Cr 3d": {"electrons_per_atom": 5.1, "centre_eV": -2.04, "lower_mark_eV": -4.6, "upper_mark_eV": -0.5}, "Si 3p": {"electrons_per_atom": 3.0, "centre_eV": -3.24, "lower_mark_eV": -5.8, "upper_mark_eV": -1.4}, "C 2p": {"electrons_per_atom": 3.2, "centre_eV": -3.44, "lower_mark_eV": -4.8, "upper_mark_eV": -1.6}}, "states_at_the_fermi_level_per_eV_per_atom": 0.27, "mean_states_per_eV_per_atom_in_ranges_from_the_fermi_level": {"−1.5 to 0 eV": 0.58, "−0.3 to 0 eV": 0.33, "0 to 0.3 eV": 0.32, "0 to 1.5 eV": 0.54}, "shares_at_the_fermi_level_percent": {"Cr 3d": 36, "Y 4d": 31, "W 5d": 17, "Si 3p": 7, "C 2p": 3, "the rest": 6}, "states_at_the_fermi_level_per_eV_per_atom_of_its_element": {"Y 4d": 0.29, "W 5d": 0.32, "Cr 3d": 0.69, "Si 3p": 0.068, "C 2p": 0.053}}, "structure": {"cell": {"a": 10.81, "b": 3.798, "c": 7.055, "beta": 125.54}, "sites": [["Y", "2a", 0, 0, 0], ["Y", "2a", 0.147, 0, 0.589], ["W", "2a", 0.3669, 0, 0.2154], ["Cr", "2a", 0.7793, 0, 0.373], ["Si", "2a", 0.4322, 0, 0.6212], ["Si", "2a", 0.7043, 0, 0.9614], ["C", "2a", 0.579, 0, 0.2975]], "relaxed_in": "r²SCAN", "starting_structure": "a calculated one from the Open Quantum Materials Database"}, "ground_state": {"method": "r²SCAN", "program": "our DFT code", "energy_above_hull_meV_per_atom": 25, "magnetic_order": "ferromagnetic"}, "notes_on_the_results": {"notes": ["Part of Y 4d lies far down, among the s bands, which pull its lower mark down to −8.2 eV, and can pull its centre too, which comes out at −2.78 eV, so neither is given as a value.", "Within 1.5 eV of the Fermi level the density of states, per eV and atom and averaged over about 0.1 eV, is highest (0.92) at −1.30 eV. Within 1.5 eV of the Fermi level it is lowest (0.27) at the Fermi level."]}, "run_times": {"this_property": ["Our DFT code, r²SCAN single point with density of states (7 atoms, 11×11×11 k-mesh, 20×20×20 k-mesh for the density of states, spin-polarised): 3.8 min on 16 vCPUs (AMD EPYC)."]}}